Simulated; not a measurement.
{"formula": "AgBi4S7", "space_group": "Cm", "property": "phonon spectrum", "method": {"name": "harmonic phonons by finite displacements in r²SCAN+rVV10", "program": "Our DFT code for the forces and phonopy 4.13 for the interpolation, with our own scripts for the force constants and sums", "known_error": "In our tests of r²SCAN, 11 of 136 crystals with a measured structure had an imaginary mode, and in 7 crystals whose lowest mode was at 20i to 73i cm⁻¹, VASP's lay within 9 cm⁻¹ of it."}, "notes": ["The force constants are from frozen waves at 6 distinct wavevectors, on a superlattice that is at least 7 Å across. The softest waves were calculated again with more k-points.", "The electrons are smeared by 0.15 eV, which weakens any anomaly that comes from the Fermi surface.", "The zone's boundary is listed only where a wave doubles the cell.", "In a metal an imaginary mode can depend on the functional: in our test on a compound without moments, one of about 70i cm⁻¹ in r²SCAN was a real 75 in PBEsol.", "The k-points can move a metal's low modes far: in our tests a denser mesh raised one by half in one metal, and made a large imaginary one real in another.", "The dispersion's lines are in the reciprocal axes of the conventional cell, and run from Γ up to the wave that doubles the primitive cell. A point with * is interpolated, which is least sure for the lowest branches, and can make a real mode imaginary. On a superlattice under 10 Å across, a low mode with * can be off by half or more, as one was in our test of HfVGe.", "A negative frequency is an imaginary one.", "Wavevectors q are in the reciprocal axes of the conventional cell.", "The vibrations are calculated without spin–orbit coupling, which can shift them with such heavy atoms."], "caution": "Some of these results are doubtful; see the notes after them.", "structure": {"cell": {"a": 13.027, "b": 3.975, "c": 11.762, "beta": 105.43}, "sites": [["Ag", "2a", 0, 0, 0], ["Bi", "2a", 0.0961, 0, 0.4267], ["Bi", "2a", 0.2437, 0, 0.8641], ["Bi", "2a", 0.4074, 0, 0.5913], ["Bi", "2a", 0.7652, 0, 0.1775], ["S", "2a", 0.06, 0, 0.6441], ["S", "2a", 0.1242, 0, 0.1955], ["S", "2a", 0.3762, 0, 0.075], ["S", "2a", 0.4396, 0, 0.3767], ["S", "2a", 0.6328, 0, 0.96], ["S", "2a", 0.7548, 0, 0.4769], ["S", "2a", 0.8687, 0, 0.8071]], "relaxed_in": "r²SCAN+rVV10", "starting_structure": "a calculated one from the Alexandria database"}, "values": {"has_imaginary_modes": true, "most_imaginary_frequency_cm-1": -14, "most_imaginary_at": "q = (0, 0, 1/2)", "highest_frequency_cm-1": 298, "optical_frequencies_at_gamma_cm-1": [5, 34, 44, 49, 53, 57, 68, 69, 72, 73, 88, 94, 110, 115, 118, 123, 153, 165, 190, 190, 204, 209, 217, 223, 227, 234, 236, 246, 256, 265, 275, 284, 297], "frequencies_at_zone_boundary_cm-1": {"q = (0, 0, 1/2)": [-14, 16, 20, 26, 36, 43, 44, 50, 61, 64, 69, 73, 83, 86, 87, 107, 114, 122, 123, 152, 171, 190, 193, 200, 205, 222, 224, 232, 236, 238, 240, 251, 260, 277, 286, 298], "q = (1, 0, 1/2)": [-14, 15, 24, 34, 37, 43, 44, 46, 59, 67, 70, 75, 82, 88, 100, 105, 112, 143, 147, 169, 183, 183, 185, 201, 212, 213, 214, 225, 230, 238, 245, 254, 257, 273, 285, 296], "q = (1, 0, 0)": [-13, 25, 30, 36, 38, 43, 45, 46, 58, 66, 67, 75, 79, 91, 96, 101, 116, 141, 148, 171, 181, 183, 188, 201, 202, 212, 217, 223, 230, 235, 244, 256, 258, 275, 286, 295], "q = (1/2, 1/2, 0)": [39, 43, 44, 50, 53, 56, 58, 64, 67, 69, 83, 89, 94, 99, 110, 112, 120, 130, 147, 161, 168, 186, 198, 205, 212, 213, 217, 223, 231, 235, 240, 248, 252, 262, 280, 295], "q = (1/2, 1/2, 1/2)": [40, 43, 46, 49, 52, 56, 58, 63, 65, 71, 81, 87, 95, 100, 109, 116, 116, 130, 148, 162, 171, 187, 196, 202, 209, 212, 220, 224, 227, 234, 244, 251, 252, 261, 280, 294]}, "dispersion_cm-1": {"(ζ, 0, 0)": {"ζ = 0": [0, 0, 0, 5, 34, 44, 49, 53, 57, 68, 69, 72, 73, 88, 94, 110, 115, 118, 123, 153, 165, 190, 190, 204, 209, 217, 223, 227, 234, 236, 246, 256, 265, 275, 284, 297], "ζ = 1/2*": [-8, 18, 20, 37, 42, 44, 46, 47, 55, 63, 68, 78, 89, 94, 97, 109, 117, 119, 145, 157, 176, 178, 190, 202, 205, 209, 221, 224, 233, 237, 243, 251, 262, 278, 288, 297], "ζ = 1": [-13, 25, 30, 36, 38, 43, 45, 46, 58, 66, 67, 75, 79, 91, 96, 101, 116, 141, 148, 171, 181, 183, 188, 201, 202, 212, 217, 223, 230, 235, 244, 256, 258, 275, 286, 295]}, "(0, ζ, 0)": {"ζ = 0": [0, 0, 0, 5, 34, 44, 49, 53, 57, 68, 69, 72, 73, 88, 94, 110, 115, 118, 123, 153, 165, 190, 190, 204, 209, 217, 223, 227, 234, 236, 246, 256, 265, 275, 284, 297], "ζ = 1/2*": [39, 41, 48, 51, 53, 55, 59, 62, 67, 77, 80, 90, 95, 103, 110, 118, 121, 140, 145, 159, 171, 181, 188, 191, 208, 215, 217, 228, 233, 236, 239, 248, 252, 265, 280, 295], "ζ = 1": [-13, 25, 30, 36, 38, 43, 45, 46, 58, 66, 67, 75, 79, 91, 96, 101, 116, 141, 148, 171, 181, 183, 188, 201, 202, 212, 217, 223, 230, 235, 244, 256, 258, 275, 286, 295]}, "(0, 0, ζ)": {"ζ = 0": [0, 0, 0, 5, 34, 44, 49, 53, 57, 68, 69, 72, 73, 88, 94, 110, 115, 118, 123, 153, 165, 190, 190, 204, 209, 217, 223, 227, 234, 236, 246, 256, 265, 275, 284, 297], "ζ = 1/4*": [-11, 12, 13, 21, 32, 44, 49, 51, 58, 66, 69, 73, 76, 87, 92, 108, 115, 121, 123, 152, 168, 190, 192, 204, 205, 221, 222, 228, 236, 236, 245, 254, 262, 276, 285, 297], "ζ = 1/2": [-14, 16, 20, 26, 36, 43, 44, 50, 61, 64, 69, 73, 83, 86, 87, 107, 114, 122, 123, 152, 171, 190, 193, 200, 205, 222, 224, 232, 236, 238, 240, 251, 260, 277, 286, 298]}}, "density_of_states": {"bin_width_cm-1": 20, "percent_of_modes": [1, 6, 13, 11, 9, 7, 2, 4, 6, 9, 9, 10, 7, 3, 4], "percent_imaginary": 0.2}, "mean_frequency_cm-1": null, "zero_point_energy_meV_per_atom": null, "vibrational_entropy_J_per_K_mol_atoms": null, "isochoric_heat_capacity_J_per_K_mol_atoms": null}, "ground_state": {"method": "r²SCAN+rVV10", "program": "our DFT code", "energy_above_hull_meV_per_atom": 46, "magnetic_order": "none"}, "notes_on_the_results": {"notes": ["There are imaginary modes at 3 of the 6 wavevectors that were calculated. The lowest calculated mode is 14i cm⁻¹ at q = (0, 0, 1/2). It has 78% of its kinetic energy on Bi and 15% on S, and moves the atoms mostly along b. Bi moves furthest. So the crystal, as calculated, would probably distort at 0 K, unless zero-point motion prevents it. Heat can make such a structure stable, which harmonic phonons can't show.", "The sums over the modes don't count as values, since they need every mode to be real. With every imaginary mode, which is 0.2% of all, taken as a real one of the same size, the sums over the zone give a mean frequency of 147 cm⁻¹, a zero-point energy of 27.4 meV per atom, and at 298 K an entropy of 39.2 and a heat capacity of 23.7 J/(K·mol of atoms).", "The remaining notes are on the crystal's structure and ground state.", "The ground state's Fermi level lies about 0.4 eV below a gap of about 0.9 eV, with 1 hole between them for every 12 atoms."]}, "run_times": {"this_property": ["Our DFT code, r²SCAN+rVV10 single point, 266 runs: from 12 s (12 atoms, 256 k-points) to 4.2 min (24 atoms, 264 k-points) on 16 vCPUs, summing to 6.7 h.", "phonopy, phonon spectrum and thermal properties from given force constants (12 atoms): 2 s on 4 vCPUs (AMD EPYC).", "phonopy, phonon density of states from given force constants (12 atoms): 1 s on 4 vCPUs (AMD EPYC).", "phonopy, phonon dispersion from given force constants (12 atoms): 2 s on 4 vCPUs (AMD EPYC).", "Together these used 107 vCPU-hours."]}}